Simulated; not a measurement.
{"formula": "Y2NiAl3", "space_group": "P6_3/mmc", "property": "relaxed structure and formation energy", "method": {"name": "r²SCAN", "program": "dft", "known_error": "On alloys and other crystals with few anions or none in our tests, it missed measured formation enthalpies by 0.05 eV per atom and volumes by 1.5% on average. Its competing phases and elements may have used any of our builds. Put on one zero, their energies agreed within 0.13 meV per atom in nine of ten, but about one magnetic run in fifty ended in another state."}, "notes": ["A learned potential took the relaxation's first steps, and DFT finished it. No distortion of lower symmetry was looked for, except any that an order of spins or orbitals brings, so the crystal may be unstable against one.", "The hull is built from a list of measured and predicted phases of these elements, in the same method. Most of those were relaxed by a learned potential and then loosely by DFT, which in a few left the potential's cell as it was.", "In our tests the cohesive energies of 22 transition metals missed by 0.4 eV per atom on average, and a compound carries its elements' errors in proportion.", "The states at the Fermi level are averaged over about 0.1 eV.", "The formation energy is relative to hcp Y (ferromagnetic in r²SCAN, unlike the real metal; the moments lower that metal by about 40 meV per Y atom), ferromagnetic fcc Ni and fcc Al.", "Our list of phases has no other structure of this formula, so none was compared."], "structure": {"cell": {"a": 5.509, "c": 8.573}, "sites": [["Y", "4f", "1/3", "2/3", 0.0626], ["Ni", "2a", 0, 0, 0], ["Al", "6h", 0.837, 0.674, 0.25]], "relaxed_in": "r²SCAN", "before_relaxation": {"source": "a calculated one from the Alexandria database", "space_group": "P6_3/mmc", "cell": {"a": 5.536, "c": 8.61}, "sites": [["Y", "4f", "1/3", "2/3", 0.062], ["Ni", "2a", 0, 0, 0], ["Al", "6h", 0.8365, 0.673, 0.25]]}}, "values": {"formation_energy_eV_per_atom": -0.557, "energy_above_hull_meV_per_atom": 57, "cohesive_energy_eV_per_atom": 4.5, "band_gap_eV": 0.0, "states_at_fermi_level_per_eV_per_atom": 0.71, "unenhanced_sommerfeld_coefficient_mJ_per_K2_per_mol_of_atoms": 1.66, "density_g_per_cm3": 4.68, "volume_Å3_per_atom": 18.78, "magnetic_order": "none", "dimensions_of_bonding": 3, "is_polar": false, "nearest_neighbours_Å": {"Ni–Al": 2.65, "Y–Al": 3.13}, "neighbours": {"Y": "9 Al (3 at 3.13 and 6 at 3.19 Å), 4 Y (1 at 3.21 and 3 at 3.36 Å) and 3 Ni at 3.23 Å", "Ni": "6 Al at 2.65 Å and 6 Y at 3.23 Å [icosahedron]", "Al": "2 Ni at 2.65 Å, 4 Al (2 at 2.69 and 2 at 2.82 Å) and 6 Y (2 at 3.13 and 4 at 3.19 Å) [icosahedron]"}, "lowest_mixture_of_other_formulas": [{"formula": "YNiAl2", "space_group": "Cmcm", "share_of_atoms": 0.667, "formation_energy_eV_per_atom": -0.681, "structure_is_from": "the Materials Project"}, {"formula": "YAl", "space_group": "Pbcm", "share_of_atoms": 0.333, "formation_energy_eV_per_atom": -0.479, "structure_is_by_analogy": true}], "energy_above_that_mixture_meV_per_atom": 57}, "notes_on_the_results": {"notes": ["The relaxed crystal is itself among the listed phases, one from Alexandria.", "No lower state came from starting with parallel or opposed spins. The first, coarse run had moments, which died in the relaxation."]}, "run_times": {"relaxation_and_ground_state": ["The learned potential PET-OMat, first guess at the structure, which DFT may not use (12 atoms): 7 s on 4 vCPUs (AMD EPYC).", "r²SCAN single point, 8 runs (12 atoms): from 8 s (196 k-points, light settings) to 19 s (196 k-points, spin-polarised, light settings) on 4 vCPUs (AMD EPYC), summing to 1.7 min.", "r²SCAN single point, 3 runs (24 atoms, spin-polarised, light settings): from 19 s (98 k-points) to 26 s (96 k-points) on 16 vCPUs (AMD EPYC), summing to 65 s.", "r²SCAN relaxation, 3 runs (12 atoms): from 10 s to 13 s (both of those: 245 k-points, spin-polarised, 5 steps) on 16 vCPUs (AMD EPYC), summing to 33 s.", "r²SCAN single point with band energies (12 atoms, 245 k-points, bands at 95 k-points): 8 s on 16 vCPUs (AMD EPYC).", "Together these used 36 vCPU-minutes."]}}